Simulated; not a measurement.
{"formula": "SrZrP2", "space_group": "R-3m", "property": "band gap", "method": {"name": "HSE06, without phonons or spin–orbit coupling", "program": "dft", "known_error": "In our tests HSE06 closed several narrow gaps, of up to 0.3 eV, and an optical one of 0.75 eV. A zero can also be false where the real crystal has a lower symmetry."}, "structure": {"cell": {"a": 3.936, "c": 20.681}, "sites": [["Sr", "3a", 0, 0, 0], ["Zr", "3b", 0, 0, 0.5], ["P", "6c", 0, 0, 0.2369]], "relaxed_in": "r²SCAN", "starting_structure": "a calculated one, made by putting other elements into a structure from the Materials Project or the Crystallography Open Database and relaxing it with the learned potential PET-OMat"}, "values": {"band_gap_eV": 0.0}, "ground_state": {"method": "r²SCAN", "program": "dft", "energy_above_hull_meV_per_atom": 0, "band_gap_eV": 0.0, "magnetic_order": "none"}, "notes_on_the_results": {"notes": ["The valence and conduction bands overlap, by at least 0.49 eV."]}, "run_times": {"this_property": ["HSE06 single point with band energies (4 atoms, 196 k-points, bands at 1 k-point): 12 s on 16 vCPUs (AMD EPYC)."]}}